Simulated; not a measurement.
{"formula": "Co7Ge4", "space_group": "P-6m2", "property": "magnetic moments under pressure", "method": {"name": "r²SCAN, from cells of slightly less and more volume with the shape and atoms relaxed, at 0 K", "program": "dft", "known_error": "In our tests of r²SCAN on three strongly magnetic metals, the net moment's fall with pressure was within 12% of the measured one in two of them, but three times too small in YFe₂, and in 29 crystals whose d ln m/d ln V was 1 or more, another meta-GGA found no magnetic order in half, and typically differed by a factor of two in the rest."}, "notes": ["The remaining notes are on the crystal's structure and ground state.", "r²SCAN puts the magnetic metals Cr, Fe and Co too low in energy beside many of their compounds, so one that has been made can seem unstable, most of all where that element is among its competing phases.", "r²SCAN can give a metal moments that are too large, or that the real one lacks, and can choose the wrong order."], "caution": "Some of these results are doubtful; see the notes after them.", "values": {"log_moment_slope_with_log_volume": null, "hydrostatic_bulk_modulus_GPa": null}, "structure": {"cell": {"a": 3.963, "c": 9.906}, "sites": [["Co", "1a", 0, 0, 0], ["Co", "2h", "1/3", "2/3", 0.1284], ["Co", "2h", "1/3", "2/3", 0.3818], ["Co", "2i", "2/3", "1/3", 0.2651], ["Ge", "1e", "2/3", "1/3", 0], ["Ge", "1f", "2/3", "1/3", 0.5], ["Ge", "2g", 0, 0, 0.242]], "relaxed_in": "r²SCAN", "starting_structure": "a calculated one from the Alexandria database"}, "ground_state": {"method": "r²SCAN", "program": "dft", "energy_above_hull_meV_per_atom": 115, "magnetic_order": "antiferromagnetic", "kind_of_order_is_decided_in_this_method": false}, "notes_on_the_results": {"notes": ["Under pressure the cell's shape doesn't follow smoothly, so the numbers that follow may be far off, and don't count as results. With 2% less and more volume (steps of 0.02 in ln V), and the shape and atoms relaxed, in the same magnetic order, the pressure changes by +3.42 and −2.31 GPa, which is a bulk modulus of 143 GPa. Each 1% of volume changes a by 0.26% and c by 0.49%. The integral of the spin density's size, which is 0.72 μB per atom, changes by −2.62% when squeezed and by +14.82% when stretched. Those make no single slope, as where the spin state changes. The squeezed side alone gives a d ln m/d ln V of 1.31 and the stretched side 7.41, and neither counts as a result.", "The remaining notes are on the crystal's structure and ground state.", "The magnetic order is undecided, since the lowest states are too close to rank with confidence.", "In its magnetic order, a distortion strains the crystal by up to 0.8% and shifts atoms by up to 0.03 Å, which is averaged out in the structure that is given."]}, "run_times": {"this_property": ["r²SCAN relaxation in a fixed cell, 8 runs (22 atoms, 336 k-points, spin-polarised): from 2.6 min (5 steps) to 6.3 min (10 steps) on 16 vCPUs (AMD EPYC), summing to 30 min."]}}